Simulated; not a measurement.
{"formula": "VO(H2PO4)2", "space_group": "P4/ncc", "property": "orbital make-up of the electronic states", "method": {"name": "r²SCAN+U (U = 1 eV on V), with Löwdin's projections of the states", "program": "our DFT code", "known_error": "In our tests on eleven compounds of Cr to Ni, VASP's U, which acts on other orbitals than our DFT code's, gave the d states 1 to 9 points more of the valence edge, in one made the lowest empty state another band's, and moved the d states' centre up by up to 0.4 eV and the anion's p down by up to 0.6 in the five where those were compared, while another choice of orbitals often changes a share by 10 to 60% of itself."}, "notes": ["Our DFT code projects the states on free atoms' orbitals, made orthogonal by Löwdin's method, and our own script averages over energy, so counts and shares are approximate.", "A shell's centre is the mean energy of the middle 80% of its filled states, over all its element's atoms, and its marks are the means around their 10% and 90% points. Its count includes its share of the bonds, so a formally empty shell has one too.", "Energies are from the valence-band top, and states are counted down to −12 eV. A shell may have gaps between its marks, so its centre is a mean and needn't be a level. Weight in a distant band can pull a mark far out, and the centre too.", "The U lowers the filled states of the shell that it acts on and raises the empty ones, so these figures depend on its size.", "The shares of the highest filled and the lowest empty state are means over any states that are degenerate with them. Those within 0.3 eV can differ, since a flatter band nearby can outweigh that state.", "The rest of the states lies in shells that aren't named, such as most elements' outer s, or in no orbital, as between the atoms. Most metals' empty p shells aren't projected on, so their neighbours' counts and shares take in part of that weight.", "The remaining notes are on the crystal's structure and ground state.", "r²SCAN+U can choose the wrong magnetic order, or give one to a crystal that really has none.", "A U can give moments to a compound with one d electron that really has none, as it does the metal SrVO₃, and VO₂, whose ions really pair."], "caution": "Some of these results are doubtful; see the notes after them.", "structure": {"origin_choice": 2, "cell": {"a": 8.981, "c": 7.835}, "sites": [["V", "4c", 0.25, 0.25, 0.1985], ["H", "16g", 0.078, 0.7125, 0.0554], ["P", "8f", 0.5402, 0.4598, 0.25], ["O", "4c", 0.25, 0.25, 0.4931], ["O", "16g", 0.0731, 0.1239, 0.7424], ["O", "16g", 0.1141, 0.6138, 0.0874]], "relaxed_in": "r²SCAN+U (U = 1 eV on V)", "starting_structure": "a measured one from the Crystallography Open Database"}, "values": {"filled_shells": {"V 3d": {"electrons_per_atom": 3.0, "centre_eV": -3.03, "lower_mark_eV": -6.4, "upper_mark_eV": 0.0}, "H 1s": {"electrons_per_atom": 0.3, "centre_eV": -9.11, "lower_mark_eV": -10.8, "upper_mark_eV": -5.3}, "P 3p": {"electrons_per_atom": 1.1, "centre_eV": -7.06, "lower_mark_eV": -9.5, "upper_mark_eV": -3.8}, "O 2p": {"electrons_per_atom": 5.0, "centre_eV": -4.41, "lower_mark_eV": -8.8, "upper_mark_eV": -2.1}}, "shares_within_0.3_eV_of_the_valence_band_top_percent": {"V 3d": 80, "O 2p": 16, "P 3p": 1, "the rest": 3}, "shares_within_0.3_eV_of_the_conduction_band_bottom_percent": {"V 3d": 71, "O 2p": 25, "P 3p": 1, "the rest": 3}, "shares_of_the_highest_filled_state_percent": {"V 3d": 79, "O 2p": 17, "P 3p": 1, "the rest": 3}, "shares_of_the_lowest_empty_state_percent": {"V 3d": 72, "O 2p": 24, "P 3p": 1, "the rest": 3}}, "ground_state": {"method": "r²SCAN+U", "program": "our DFT code", "energy_above_hull_meV_per_atom": 0, "magnetic_order": "antiferromagnetic", "kind_of_order_is_decided_in_this_method": false}, "notes_on_the_results": {"notes": ["What a shell has below the lowest energy that is counted, as in the 2s bands of N, O and F, is left out, so its count can be short. That limit may run through a band here, so the marks and centres of H 1s may depend on it.", "The remaining notes are on the crystal's structure and ground state.", "The magnetic order is undecided, since the lowest states are too close to rank with confidence.", "The electrons with a U may settle in several states, and this is the lowest that a search found in this cell."]}, "run_times": {"this_property": ["Our DFT code, r²SCAN+U single point with density of states (64 atoms, 36 k-points, 7×7×7 k-mesh for the density of states, spin-polarised): 3.5 min on 16 vCPUs (AMD EPYC)."]}}